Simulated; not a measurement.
{"series": "Loss of Me from MMe3Et as a radical, in the gas", "what_changes": "the central atom, M", "about": "These values are gathered from the members' own records, and the series may have further members that aren't given here. A pair of members is compared in the methods that have both. The methods disagree on it if two put it in opposite orders, each by more than any stated margin, and it's otherwise too close to tell if one is within that margin. Signs are counted likewise. A percentage is null where the mean size is within the margin. Agreement between methods doesn't show that they're right.", "quantities": [{"quantity": "the reaction's enthalpy at 298 K, in kJ/mol", "methods_and_checks": ["Single points, in Gaussian bases, on PBE0-D3(BJ) structures, with shared vibrational and spin–orbit terms. CCSD(T) is in a triple-zeta basis, with MP2's correction to quadruple zeta. A member may never have been made. The check that follows covers only the members that are marked as within it. On 36 measured main-group bond enthalpies (nearly all to H, halogens or alkyls, and none of them to Ga or In), ωB97M-V is off by a mean of 10 kJ/mol (3.1%), and passes the marks that were set beforehand."], "members": [{"member": "SiMe3Et", "note": "It's within the check.", "ωB97M-V": 395.4, "PBE0-D3(BJ)": 372.0, "r²SCAN-D4": 356.1, "ωB97M(2)": 392.6, "CCSD(T)": 383.8}, {"member": "GeMe3Et", "note": "It's within the check.", "ωB97M-V": 337.2, "PBE0-D3(BJ)": 328.0, "r²SCAN-D4": 310.9, "ωB97M(2)": 343.6, "CCSD(T)": 339.3}, {"member": "SnMe3Et", "note": "It's within the check.", "ωB97M-V": 293.3, "PBE0-D3(BJ)": 283.4, "r²SCAN-D4": 264.2, "ωB97M(2)": 297.5, "CCSD(T)": 293.0}], "agreement": {"margin": 4.0, "all methods": {"on_each_member's_sign": {"agree": 3, "disagree": 0}, "on_each_pair's_order": {"agree": 3, "disagree": 0}}, "PBE0-D3(BJ) against ωB97M-V": {"on_each_member's_sign": {"agree": 3, "disagree": 0}, "on_each_pair's_order": {"agree": 3, "disagree": 0}, "mean_difference": -14.2, "mean_absolute_difference_as_percent_of_the_mean_size": 4.1, "mean_absolute_difference_in_changes_between_members_as_percent_of_their_mean_size": 13.9}, "r²SCAN-D4 against ωB97M-V": {"on_each_member's_sign": {"agree": 3, "disagree": 0}, "on_each_pair's_order": {"agree": 3, "disagree": 0}, "mean_difference": -31.6, "mean_absolute_difference_as_percent_of_the_mean_size": 9.2, "mean_absolute_difference_in_changes_between_members_as_percent_of_their_mean_size": 12.7}, "ωB97M(2) against ωB97M-V": {"on_each_member's_sign": {"agree": 3, "disagree": 0}, "on_each_pair's_order": {"agree": 3, "disagree": 0}, "mean_difference": 2.6, "mean_absolute_difference_as_percent_of_the_mean_size": 1.3, "mean_absolute_difference_in_changes_between_members_as_percent_of_their_mean_size": 9.0}, "CCSD(T) against ωB97M-V": {"on_each_member's_sign": {"agree": 3, "disagree": 0}, "on_each_pair's_order": {"agree": 3, "disagree": 0}, "mean_difference": -3.27, "mean_absolute_difference_as_percent_of_the_mean_size": 1.4, "mean_absolute_difference_in_changes_between_members_as_percent_of_their_mean_size": 13.4}}}, {"quantity": "the length of the bond that breaks, in Å", "methods_and_checks": ["Relaxed in PBE0-D3(BJ), in the DFT code. On 33 measured gas-phase bond lengths, PBE0-D3(BJ) is off by a mean of 0.009 Å (0.5%), and passes the marks that were set beforehand."], "members": [{"member": "SiMe3Et", "PBE0-D3(BJ)": 1.876}, {"member": "GeMe3Et", "PBE0-D3(BJ)": 1.954}, {"member": "SnMe3Et", "PBE0-D3(BJ)": 2.151}]}]}